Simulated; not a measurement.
{"formula": "Mn5PdPt6", "space_group": "Immm", "property": "relaxed structure and formation energy", "method": {"name": "r²SCAN", "program": "our DFT code", "known_error": "On magnetic metals in our tests, it missed measured formation enthalpies by 0.08 eV per atom and volumes by 2% on average. Its competing phases and elements may have used any of our builds. Put on one zero, their energies agreed within 0.13 meV per atom in nine of ten, but about one magnetic run in fifty ended in another state."}, "notes": ["A learned potential took the relaxation's first steps, and DFT finished it. No distortion of lower symmetry was looked for, except any that an order of spins or orbitals brings, so the crystal may be unstable against one.", "The values with spin–orbit coupling rest on a further run, with no atom moved and the spins started along c. All the others leave it out. In our tests on six compounds, our DFT code and VASP differed by 0.01 eV per atom on average in the coupling's effect on the formation energy.", "The hull is built from a list of measured and predicted phases of these elements, in the same method. Most of those were relaxed by a learned potential and then loosely by DFT, which in a few left the potential's cell as it was.", "In our tests the cohesive energies of 22 transition metals missed by 0.4 eV per atom on average, and a compound carries its elements' errors in proportion.", "The states at the Fermi level are averaged over about 0.1 eV.", "A label such as Mn1 counts that element's sites, in the structure's order.", "The formation energy is relative to antiferromagnetic δ-Mn (lower in r²SCAN than its usual form), fcc Pd (ferromagnetic in r²SCAN, unlike the real metal; the moments lower that metal by about 10 meV per Pd atom) and fcc Pt.", "Our list of phases has no other structure of this formula, so none was compared.", "r²SCAN can give a metal moments that are too large, or that the real one lacks, and can choose the wrong order.", "r²SCAN's large moments on Mn made several metals' volumes over 5% too large in our tests."], "structure": {"cell": {"a": 3.954, "b": 7.563, "c": 11.869}, "sites": [["Mn", "2a", 0, 0, 0], ["Mn", "4i", 0, 0, 0.3395], ["Mn", "4j", 0.5, 0, 0.1695], ["Pd", "2d", 0.5, 0, 0.5], ["Pt", "4h", 0, 0.261, 0.5], ["Pt", "8l", 0, 0.2436, 0.1682]], "relaxed_in": "r²SCAN", "before_relaxation": {"source": "a calculated one from the Alexandria database", "space_group": "Immm", "cell": {"a": 4.089, "b": 7.257, "c": 12.246}, "sites": [["Mn", "2a", 0, 0, 0], ["Mn", "4i", 0, 0, 0.3465], ["Mn", "4j", 0.5, 0, 0.1749], ["Pd", "2d", 0.5, 0, 0.5], ["Pt", "4h", 0, 0.271, 0.5], ["Pt", "8l", 0, 0.2383, 0.1683]]}}, "values": {"formation_energy_eV_per_atom": -0.667, "energy_above_hull_meV_per_atom": 0, "cohesive_energy_eV_per_atom": 5.19, "band_gap_eV": 0.0, "states_at_fermi_level_per_eV_per_atom": 0.39, "unenhanced_sommerfeld_coefficient_mJ_per_K2_per_mol_of_atoms": 0.93, "density_g_per_cm3": 14.52, "volume_Å3_per_atom": 14.79, "magnetic_order": "antiferromagnetic", "kind_of_order_is_decided_in_this_method": true, "net_moment_μB_per_formula_unit": 0.0, "formation_energy_with_spin_orbit_eV_per_atom": -0.646, "band_gap_with_spin_orbit_eV": 0.0, "states_at_fermi_level_with_spin_orbit_per_eV_per_atom": 0.43, "dimensions_of_bonding": 3, "is_polar": false, "nearest_neighbours_Å": {"Mn–Pt": 2.68, "Mn–Pd": 2.75}, "neighbours": {"Mn1": "8 Pt (4 at 2.68 and 4 at 2.72 Å) and 4 Mn at 2.82 Å [cuboctahedron]", "Mn2": "8 Pt (4 at 2.74 and 4 at 2.77 Å), 2 Pd at 2.75 Å and 2 Mn at 2.82 Å [cuboctahedron]", "Mn3": "8 Pt (6 at 2.70 and 2 at 2.73 Å) and 4 Mn at 2.82 Å [cuboctahedron]", "Pd": "4 Mn at 2.75 Å and 8 Pt (4 at 2.78 and 4 at 2.79 Å) [cuboctahedron]", "Pt1": "6 Mn (2 at 2.68, 2 at 2.70 and 2 at 2.74 Å), 2 Pd at 2.79 Å and 4 Pt at 2.81 Å [cuboctahedron]", "Pt2": "7 Mn at 2.70 to 2.77 Å, 4 Pt (2 at 2.77 and 2 at 2.81 Å) and 1 Pd at 2.78 Å [cuboctahedron]"}, "shortest_distances_of_other_pairs_Å": {"Pd–Pd": 3.95}, "lowest_mixture_of_other_formulas": [{"formula": "MnPt", "space_group": "P4/mmm", "share_of_atoms": 0.417, "formation_energy_eV_per_atom": -0.76, "structure_is_from": "the Materials Project"}, {"formula": "Mn3Pt5", "space_group": "Cmmm", "share_of_atoms": 0.333, "formation_energy_eV_per_atom": -0.642, "structure_is_by_analogy": true}, {"formula": "MnPdPt", "space_group": "P4/mmm", "share_of_atoms": 0.25, "formation_energy_eV_per_atom": -0.532, "structure_is_from": "our own calculations"}], "energy_above_that_mixture_meV_per_atom": -4}, "run_times": {"relaxation_and_ground_state": ["The learned potential PET-OMat, first guess at the structure, which DFT may not use (12 atoms): 8 s on 4 vCPUs (AMD EPYC).", "Our DFT code, r²SCAN single point, 18 runs (12 atoms, spin-polarised): from 28 s (48 k-points) to 82 s (189 k-points, light settings) on 4 vCPUs (Intel Xeon), summing to 15 min.", "Our DFT code, r²SCAN single point, 23 runs (spin-polarised): from 12 s (12 atoms, 240 k-points, light settings) to 70 s (24 atoms, 96 k-points, light settings) on 16 vCPUs (Intel Xeon), summing to 12 min.", "Our DFT code, r²SCAN relaxation, 4 runs (spin-polarised): from 30 s (12 atoms, 480 k-points, 4 steps) to 66 s (12 atoms, 243 k-points, 7 steps) on 16 vCPUs (Intel Xeon), summing to 2.8 min.", "Our DFT code, r²SCAN single point with band energies (24 atoms, 270 k-points, bands at 120 k-points, spin-polarised): 1.7 min on 16 vCPUs (Intel Xeon).", "Our DFT code, r²SCAN single point with density of states (24 atoms, 48 k-points, 384-point k-mesh for the density of states, spin-polarised): 34 s on 16 vCPUs (Intel Xeon).", "Our DFT code, r²SCAN+SOC single point with density of states (24 atoms, 48 k-points, 384-point k-mesh for the density of states): 4.5 min on 16 vCPUs (Intel Xeon).", "Together these used 6.8 vCPU-hours."]}}